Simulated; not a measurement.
{"formula": "AuNpI6", "space_group": "C2/m", "property": "band gap", "method": {"name": "HSE06, without phonons or spin–orbit coupling", "program": "dft", "known_error": "We have no test on such magnets, and in our tests on four magnetic dioxides of actinides HSE06 missed the measured gap by 0.3 eV on average."}, "notes": ["The least direct gap is taken within one spin.", "HSE06's band edges were sought on its k-mesh, at points where the ground state's bands lie at or near their edges, and where its own levels pointed to a narrower gap. So a place that symmetry doesn't fix is usually taken from those bands, and is only rough.", "HSE06 with spin–orbit coupling isn't set up here for magnets.", "Spin–orbit coupling, which is left out, splits a partly filled f shell, and may change this gap markedly.", "Coordinates of k are in the reciprocal axes of the conventional cell.", "The remaining notes are on the crystal's structure and ground state.", "A partly filled 5f shell has several states in r²SCAN, and a calculation can end in one that is up to 0.1 eV per atom above the lowest, with another gap and another ranking of the magnetic orders.", "The ground state's moments on neptunium are the spins alone, without the orbital moments that spin–orbit coupling brings. The real moments on neptunium, and their order, may be quite different, or they may vanish.", "r²SCAN puts the filled 5f levels of neptunium too high and the empty ones too low, which can close a gap, and then makes its magnetic order unreliable.", "Without a U, r²SCAN+rVV10 can turn an insulating oxide or halide with moments into a metal.", "r²SCAN+rVV10 can give a metal moments that are too large, or that the real one lacks, and can choose the wrong order."], "caution": "Some of these results are doubtful; see the notes after them.", "structure": {"cell": {"a": 7.506, "b": 12.301, "c": 7.587, "beta": 114.72}, "sites": [["Au", "2a", 0, 0, 0], ["Np", "2d", 0, 0.5, 0.5], ["I", "4i", 0.2727, 0, 0.7318], ["I", "8j", 0.225, 0.1688, 0.2342]], "relaxed_in": "r²SCAN+rVV10", "starting_structure": "a calculated one from the Alexandria database"}, "values": {"band_gap_eV": 0.4, "gap_type": "between opposite spins", "valence_top_at": "zone-boundary point k = (0, 1, 0)", "conduction_bottom_at": "near k = (0, 0.53, 0.5)", "least_direct_gap_eV": 1.44, "least_direct_gap_at": "near k = (0.2, 0.33, −0.5)", "band_gap_with_spin_orbit_eV": null}, "ground_state": {"method": "r²SCAN+rVV10", "program": "dft", "energy_above_hull_meV_per_atom": 71, "band_gap_eV": 0.0, "band_gap_with_spin_orbit_eV": 0.0, "magnetic_order": "ferrimagnetic", "kind_of_order_is_decided_in_this_method": false}, "notes_on_the_results": {"notes": ["The valence top is in the minority spin, and the conduction bottom in the other.", "HSE06's state is the lower of two that were found with the d or f orbitals filled differently, by 20 meV per atom.", "The remaining notes are on the crystal's structure and ground state.", "The magnetic order is undecided, since the lowest states are too close to rank with confidence."]}, "run_times": {"this_property": ["HSE06 single point with band energies (8 atoms, 60 k-points, bands at 8 k-points, spin-polarised): 19 min on 16 vCPUs (Intel Xeon).", "HSE06 single point with band energies (8 atoms, 60 k-points, bands at 8 k-points, spin-polarised): 22 min on 32 vCPUs (Intel Xeon).", "PBEsol+U single point, 2 runs (8 atoms, 8 k-points, spin-polarised): 21 s to 2.5 min each on 4 vCPUs (Intel Xeon).", "PBEsol+U search for the lowest filling of the orbitals (8 atoms, 8 k-points, spin-polarised, light settings): 42 s on 4 vCPUs (Intel Xeon).", "Together these used 17 vCPU-hours."]}}